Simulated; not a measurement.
{"formula": "Tl2Ca(CO3)2", "space_group": "R-3m", "property": "Bader charges", "method": {"name": "r²SCAN+rVV10, with Bader's analysis of the density", "program": "our DFT code", "known_error": "In our tests on over 100 crystals, our DFT code's and VASP's mean charges of an element differed by 0.01 e in the median, and by about 0.3 e at most, in perchlorates, where our DFT code's match a calculation with all the electrons."}, "notes": ["A Bader charge is not an oxidation state: in a salt it's usually smaller, and in an alloy it also counts how the atoms share the space.", "Our own script averages the atoms' charges, and gives any maximum of the density on a bond between two like atoms of a non-metal or metalloid to those atoms.", "The values leave out spin–orbit coupling.", "The remaining notes are on the crystal's structure and ground state.", "The gap in r²SCAN+rVV10 is typically 20 to 30% too narrow, by our tests.", "With spin–orbit coupling a gap in r²SCAN+rVV10 is usually too narrow, so it needn't be nearer the real one than the gap without."], "caution": "The crystal's structure or ground state is in some doubt; see the notes after the results.", "structure": {"cell": {"a": 5.451, "c": 18.586}, "sites": [["Tl", "6c", 0, 0, 0.211], ["Ca", "3a", 0, 0, 0], ["C", "6c", 0, 0, 0.4061], ["O", "18h", 0.1363, 0.8637, 0.5934]], "relaxed_in": "r²SCAN+rVV10", "starting_structure": "a calculated one, made by putting other elements into a structure from the Materials Project or the Crystallography Open Database and relaxing it with the learned potential PET-OMat"}, "values": {"mean_charges_e": {"Tl": 0.79, "Ca": 1.66, "C": 2.36, "O": -1.33}, "mean_basin_volumes_Å3": {"Tl": 26.2, "Ca": 11.5, "C": 3.3, "O": 14.8}}, "ground_state": {"method": "r²SCAN+rVV10", "program": "our DFT code", "energy_above_hull_meV_per_atom": 0, "magnetic_order": "none"}, "notes_on_the_results": {"notes": ["The remaining notes are on the crystal's structure and ground state.", "The crystal's strongest bonds, judged by their lengths, formed layers before its relaxation, and now form a three-dimensional network."]}, "run_times": {"this_property": ["Our DFT code, r²SCAN+rVV10 single point with Bader charges (11 atoms, 245 k-points): 17 s on 4 vCPUs (Intel Xeon)."]}}